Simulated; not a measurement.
{"formula": "Y2H2TeSe", "space_group": "P-3m1", "property": "orbital make-up of the electronic states", "method": {"name": "r²SCAN, with Löwdin's projections of the states", "program": "our DFT code", "known_error": "In our tests on 61 crystals, our DFT code and VASP agreed within 0.05 eV on a centre and 1 point on a share nine times in ten, but another choice of orbitals often changes a share by 10 to 60% of itself, and typically moves a centre by 0.1 eV, or by 0.3 for an early metal's d and 0.7 for a metal's p."}, "notes": ["Our DFT code projects the states on free atoms' orbitals, made orthogonal by Löwdin's method, and our own script averages over energy, so counts and shares are approximate.", "A shell's centre is the mean energy of the middle 80% of its filled states, over all its element's atoms, and its marks are the means around their 10% and 90% points. Its count includes its share of the bonds, so a formally empty shell has one too.", "Energies are from the valence-band top, and states are counted down to −12 eV, or −17 for Y 4d, Te 5s, Te 5p and Se 4p. A shell may have gaps between its marks, so its centre is a mean and needn't be a level. Weight in a distant band can pull a mark far out, and the centre too.", "The shares of the highest filled and the lowest empty state are means over any states that are degenerate with them. Those within 0.3 eV can differ, since a flatter band nearby can outweigh that state.", "The rest of the states lies in shells that aren't named, such as most elements' outer s, or in no orbital, as between the atoms. Most metals' empty p shells aren't projected on, so their neighbours' counts and shares take in part of that weight.", "The d shell of Y is wide enough to take in part of the neighbours' states, so its weight in the filled states can be too high.", "These states are calculated without spin–orbit coupling, which would split Se 4p and Te 5p.", "The remaining notes are on the crystal's structure and ground state.", "The gap in r²SCAN is typically 20 to 30% too narrow, by our tests.", "With spin–orbit coupling a gap in r²SCAN is usually too narrow, so it needn't be nearer the real one than the gap without."], "structure": {"cell": {"a": 3.919, "c": 8.211}, "sites": [["Y", "2d", "1/3", "2/3", 0.265], ["H", "2d", "1/3", "2/3", 0.7414], ["Te", "1a", 0, 0, 0], ["Se", "1b", 0, 0, 0.5]], "relaxed_in": "r²SCAN", "starting_structure": "a calculated one from the Alexandria database"}, "values": {"filled_shells": {"Y 4d": {"electrons_per_atom": 2.0, "centre_eV": null, "lower_mark_eV": null, "upper_mark_eV": -1.0}, "H 1s": {"electrons_per_atom": 1.2, "centre_eV": -3.22, "lower_mark_eV": -4.9, "upper_mark_eV": -1.3}, "Te 5s": {"electrons_per_atom": 1.6, "centre_eV": -10.55, "lower_mark_eV": -11.1, "upper_mark_eV": -9.4}, "Te 5p": {"electrons_per_atom": 4.5, "centre_eV": -1.96, "lower_mark_eV": -4.2, "upper_mark_eV": -0.6}, "Se 4p": {"electrons_per_atom": 4.7, "centre_eV": -2.68, "lower_mark_eV": -4.6, "upper_mark_eV": -1.5}}, "shares_within_0.3_eV_of_the_valence_band_top_percent": {"Te 5p": 66, "Y 4d": 27, "Se 4p": 3, "H 1s": 3, "the rest": 1}, "shares_within_0.3_eV_of_the_conduction_band_bottom_percent": {"Y 4d": 83, "H 1s": 3, "Te 5s": 2, "Te 5p": 2, "Se 4p": 1, "the rest": 10}, "shares_of_the_highest_filled_state_percent": {"Te 5p": 71, "Y 4d": 25, "Se 4p": 3, "the rest": 1}, "shares_of_the_lowest_empty_state_percent": {"Y 4d": 98, "the rest": 2}}, "ground_state": {"method": "r²SCAN", "program": "our DFT code", "energy_above_hull_meV_per_atom": 39, "magnetic_order": "none"}, "notes_on_the_results": {"notes": ["Part of Y 4d lies far down, among the s bands, which pull its lower mark down to −8.1 eV, and can pull its centre too, which comes out at −2.81 eV, so neither is given as a value."]}, "run_times": {"this_property": ["Our DFT code, r²SCAN single point with density of states (6 atoms, 192 k-points, 1,792-point k-mesh for the density of states): 31 s on 4 vCPUs (Intel Xeon)."]}}